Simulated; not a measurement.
{"formula": "Ca2Sn", "space_group": "Fm-3m", "property": "refractive index and optical absorption", "method": {"name": "r²SCAN by independent particles, moved to HSE06's gap, without excitons, local fields, phonons or spin–orbit coupling", "program": "dft", "known_error": "In our tests on 54 crystals with direct gaps over 1.2 eV, it missed the refractive index measured below the gap by 3% on average, while Abbe numbers were about a quarter too high, and absorption near the edge was often only half the measured."}, "notes": ["The onsets share the error of HSE06's gap. In our tests on 150 semiconductors to which it gave 1 to 4 eV, HSE06 missed the measured gap by 0.3 eV on average, and was up to about 1 eV too narrow in ionic ones.", "The remaining notes are on the crystal's structure and ground state.", "With spin–orbit coupling a gap in r²SCAN is usually too narrow, so it needn't be nearer the real one than the gap without."], "caution": "Some of these results are doubtful; see the notes after them.", "structure": {"cell": {"a": 7.544}, "sites": [["Ca", "8c", 0.25, 0.25, 0.25], ["Sn", "4a", 0, 0, 0]], "relaxed_in": "r²SCAN", "starting_structure": "a calculated one from the Alexandria database"}, "values": {"refractive_index_at_long_wavelengths": 3.17, "electronic_permittivity": 10.0, "refractive_index_at_589_nm": 3.15, "abbe_number": null, "onset_of_direct_absorption_at_1_per_μm_eV": 1.21, "onset_above_band_gap_eV": 0.17, "onset_of_direct_absorption_at_10_per_μm_eV": 1.46, "direct_absorption_at_589_nm_per_μm": 32, "efficiency_of_an_ideal_solar_cell_0.5_μm_thick_by_direct_absorption_percent": 27.0}, "ground_state": {"method": "r²SCAN", "program": "dft", "energy_above_hull_meV_per_atom": 12, "magnetic_order": "none"}, "notes_on_the_results": {"notes": ["Every transition is moved up by 0.24 eV, which makes the least direct gap 1.21 eV, as in HSE06. The band gap in HSE06 is 1.05 eV, and without phonons nothing is absorbed between the two.", "The transition across r²SCAN's least direct gap, at X, is allowed: its Kane energy 2|p|²/m is 1.37 eV, as a mean over polarisations. That is summed over the 2 transitions within about 0.03 eV of the lowest.", "Up to 8 eV, the mean ε₂, smoothed by 0.1 eV, has peaks of 8.5 at 2.0 eV, 16 at 3.3 eV, 11 at 4.6 eV and 4.3 at 6.4 eV.", "Light of 589 nm lies above the direct gap, so the index there is the real part of a complex one, which we haven't tested and which can change fast with the wavelength. The index rises by 0.0687 from 656 to 486 nm, for an Abbe number of 30.8, which doesn't count, since the crystal absorbs at or near those wavelengths.", "Sunlight (AM1.5G) offers 45.7 mA/cm² above the band gap of 1.05 eV, of which a film 500 nm thick on a mirror, with no reflection at its front, absorbs 38.9 by direct transitions. With only the radiative loss of a perfect absorber with that gap, a film's efficiency would be 27.0%.", "Spin–orbit coupling, which is left out, narrows the least direct gap by 0.10 eV, and may move the onsets by as much.", "The remaining notes are on the crystal's structure and ground state.", "The crystal lies 12 meV per atom above another structure of this formula, one from the Materials Project in space group Pnma.", "At its size, the gap in r²SCAN is typically 20 to 40% too narrow, by our tests, and can be under half the real one."]}, "run_times": {"this_property": ["HSE06 single point with band energies (3 atoms, 5×5×5 k-mesh, bands at 3 k-points): 9 s on 16 vCPUs (AMD EPYC).", "r²SCAN single point with independent-particle optics (3 atoms, 7×7×7 k-mesh, 46 bands, k·p interpolation between the k-points): 12 s on 4 vCPUs (AMD EPYC).", "r²SCAN single point with independent-particle optics (3 atoms, 7×7×7 k-mesh, 1 k-point for the optics, 16 empty bands): 4 s on 4 vCPUs (AMD EPYC).", "Together these used 3.5 vCPU-minutes."]}}